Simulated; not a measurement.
{"series": "Scattering at CuAl2(100), ending in Al that lies 1.09 Å above the next layer, of Al, with adsorbed oxygen", "what_changes": "its amount", "about": "These values are gathered from the members' own records, and the series may have further members that aren't given here. A pair of members is compared in the methods that have both. The methods disagree on it if two put it in opposite orders, each by more than any stated margin, and it's otherwise too close to tell if one is within that margin. Signs are counted likewise. A percentage is null where the mean size is within the margin. Agreement between methods doesn't show that they're right.", "quantities": [{"quantity": "drift_lost", "methods_and_checks": ["Plane-wave PAW DFT in the DFT code gave the probabilities with which the face reflects each Bloch state at the Fermi level of a half-infinite crystal into each other one. Boltzmann's equation then gave what that costs a current along the face, with the crystal's own band velocities and one mean free path for all states. Nothing is fitted. Structures were relaxed in r²SCAN (with rVV10 under a sheet), in cells about 1 nm wide, but for steps and ordered layers. A learned potential first relaxed any defects and roughness, and annealed or melted any cover that was laid at random, which may have ordered. All methods share those structures. Faces and their endings were chosen by their geometry, and not by their energies. drift_lost is 0 for a face that keeps every electron's velocity along it, and 1 for a diffuse one, and it passes 1 where electrons are turned back. One minus it is the specularity that gives a thick film the same resistivity under Fuchs' boundary condition on this crystal's own Fermi surface. That isn't the one that the free-electron formula would fit, nor the share that keeps its wavevector. The added resistivity times the thickness is for one such face on a film that is much thicker than the mean free path, and doesn't depend on that path. Both are means over the current's directions in the face, unless one is named. A point defect's cross-section is the rise in drift_lost over the flat bare face's, times the area for each defect. The atoms are frozen. Left out are roughness on scales beyond the cell, any conduction by surface states or by a covering layer itself, collisions while an electron lingers at the face, and a thin film's own quantised bands. This method missed its lab check. The main method differed from 14 measured rises in resistivity of thin single-crystal films, of 6 elemental metals, by a factor of 1.8 on average (all too low), with a guessed roughness or cover and the other face diffuse. In the one magnet it was over fourfold too low. It differed from 12 measured effects of covering or roughening a face by a factor of 2.0 on average, and on differences between one metal's covers did hardly better than predicting none. Nearly all of those measurements are from one laboratory. No compound has a firm check. Earlier calculations of scattering at faces missed too. For adsorbates in eight small cells, a cutoff of 570 eV, a thicker slab and a denser self-consistent mesh each moved drift_lost by at most 1.5%, four times the summed k-points by at most 3% (but one bare face's by 7%), and a deeper and finer relaxation by at most 6%. Cells 1.5 times as wide moved it by at most 3% for four rough faces and by +13% for an oxidised one, and raised four lone adsorbates' cross-sections by 0 to 23%. A smearing of 0.2 eV can itself change a face's reflections. Quantum wave packets, in tight-binding models fitted to DFT, were run on wide unrelaxed films 4 to 10 nm thick, with a lifetime of 15 fs. Their rise over the bulk's resistivity was the following multiple of this model's for the same finite film: 1.07 to 1.4 for rough Cu(111) and Cu(100), 1.4 to 1.6 for rough Rh(111), 1.6 to 2.4 for rough Mo(100), 0.8 to 0.9 for flat Cu(111), 1.2 to 1.3 for flat Rh(111), and 1.6 to 1.9 for flat Mo(100). On flat Cu(100) they gave a rise of 2 to 4%, where this model gives under 0.5%."], "members": [{"member": "flat and bare", "note": "In this cell the flat bare face is reconstructed, with its outermost atoms 0.49 Å rms off the crystal's period. It may differ in another cell or when warm.", "r²SCAN": 0.468, "PBEsol": 0.465, "LAK": 0.481}, {"member": "one adsorbed O in the cell", "note": "It has one in each 115 Å². In this cell the flat bare face is reconstructed, with its outermost atoms 0.49 Å rms off the crystal's period. It may differ in another cell or when warm. Even the face's atoms over 4.8 Å from the defect moved by 0.52 Å rms, so its cross-section may include a change of the whole cell's reconstruction, and not be a lone defect's.", "r²SCAN": 0.637, "PBEsol": 0.632, "LAK": 0.644}, {"member": "about 8 O atoms on each nm², laid at random and annealed", "note": "In this cell the flat bare face is reconstructed, with its outermost atoms 0.49 Å rms off the crystal's period. It may differ in another cell or when warm.", "r²SCAN": 0.807, "PBEsol": 0.822, "LAK": 0.806}, {"member": "about 16 O atoms on each nm², laid at random and annealed", "note": "In this cell the flat bare face is reconstructed, with its outermost atoms 0.49 Å rms off the crystal's period. It may differ in another cell or when warm. Its two samples' drift_lost differs by 0.07.", "r²SCAN": 0.714, "PBEsol": 0.716, "LAK": 0.718}], "agreement": {"margin": 0.02, "all methods": {"on_each_member's_sign": {"agree": 4, "disagree": 0}, "on_each_pair's_order": {"agree": 6, "disagree": 0}}, "PBEsol against r²SCAN": {"on_each_member's_sign": {"agree": 4, "disagree": 0}, "on_each_pair's_order": {"agree": 6, "disagree": 0}, "mean_difference": 0.00225, "mean_absolute_difference_as_percent_of_the_mean_size": 1.0, "mean_absolute_difference_in_changes_between_members_as_percent_of_their_mean_size": 5.9}, "LAK against r²SCAN": {"on_each_member's_sign": {"agree": 4, "disagree": 0}, "on_each_pair's_order": {"agree": 6, "disagree": 0}, "mean_difference": 0.00575, "mean_absolute_difference_as_percent_of_the_mean_size": 1.0, "mean_absolute_difference_in_changes_between_members_as_percent_of_their_mean_size": 4.1}}}]}